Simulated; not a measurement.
{"step": "SiH3CH3* → CH3* + SiH3*", "face": "Pt(111)", "about": "Part of a network of reactions for the thermal atomic layer deposition of Pt on itself. The slab was cut from the crystal at rev-vdW-DF2's lattice (a = 3.954 Å), and is 6.8 Å thick, with its lowest 50% of atoms held. In rev-vdW-DF2's tests of this slab with Cl, CO and an adatom, a finer k-mesh than the energies' moved an energy of adsorption by up to 0.02 eV (1.5%), a wider cell (where the site was the same) by 0.03 eV (1.7%), and more held layers by 0.04 eV (2.7%), where the percentages are of those energies' mean size.", "method": "Plane-wave PAW DFT in our DFT code. rev-vdW-DF2 made the structures and vibrations, from starts that learned potentials proposed, and r²SCAN+rVV10, optB88-vdW and RPBE are single points on those structures. optB88-vdW is close kin to rev-vdW-DF2, so their agreement shows little, and RPBE has no dispersion, so it binds large fragments too weakly. A star marks what is adsorbed. Each fragment is alone in its cell on a clean face, where a film that grows is crowded and rough. Energies are electronic, with no zero-point energy unless they say so. The slab is Pt76, with its lowest 38 atoms held, in a cell of 1.29 nm² by 25 Å, with a dipole correction. Its k-mesh is 2×2 shifted for structures and 3×3 shifted for energies, which are extrapolated from a Gaussian smearing of 0.2 eV. Each energy had a search for lower electronic states. rev-vdW-DF2's also tested for a magnet, and the other methods have spin only where it found one. Wavenumbers are with the slab held still, so by the reduced mass the stretch of a bond to one of its atoms is too low, by up to about half where that atom is much the lighter. Reactants and products are each at their lowest found, and apart, from runs that aren't among those timed here. For a metal complex that any cycle doses, a whole silane, H2, O2, O3 and N2O, that is only among the forms in which it lands from the gas. Free molecules and solids were relaxed in rev-vdW-DF2 too, in cells and meshes of their own, and each method has one cutoff for them and the slab. Atoms count as bonded within 1.22 times the sum of their covalent radii plus 0.1 Å, and hollows of different stacking aren't told apart.", "search": "The learned potential PET-MAD began 36 scans and 80 guesses with the bonds half made, and refined the lowest. Another learned potential climbed from 32 copies of the lowest tops. DFT tried 4 of the lowest paths, and a lower one may exist. Moves between sites and conformers are taken to be faster than the step. One calculator jumped between all these structures, which is the likely cause of any warning on its trajectory's energy.", "known_errors": ["Against 15 barriers of small molecules on Ru, Rh, Ir and NiAl, derived from measurements (three are those of functionals that match molecular beams, one of them RPBE), the mean absolute error was 0.41 eV (46% of the mean size) in rev-vdW-DF2, 0.50 (55%) in r²SCAN+rVV10, 0.35 (39%) in optB88-vdW and 0.16 (18%) in RPBE. On average rev-vdW-DF2 put the 7 from the gas 0.56 eV (77%) too low, the 5 splittings on the surface 0.29 eV (31%) too low and the 3 recombinations 0.28 eV (22%) too high. In rev-vdW-DF2, 29 differences between them of over 0.2 eV (0.87 on average) were 58% off, and 86% had the right sign. So rev-vdW-DF2 missed our pass mark (0.2 eV and 25%, with differences under 50% off and 85% right in sign). RPBE met it. Trends between faces are barely tested. No measured case had a halogen, a precursor or a large ligand, or was on Mo or a silicide.", "A random 162 steps were searched again on PET-MAD alone, about three times as hard and from another seed. In rev-vdW-DF2 its top was over 0.1 eV lower (about 14% of a typical barrier) in 24, and that much higher in 11. Only 10 of the lower ones were converged saddles that lead to the products, and those were at most 0.5 eV lower.", "As a test of the program alone, VASP made r²SCAN+rVV10 single points on the same structures for 1099 steps of smaller fragments without spin. Its barriers differed from our DFT code's by a mean 0.004 eV (0.6% of their mean size), and by at most 0.03."], "outcome": "On the lowest proposed path DFT couldn't converge this step's saddle, so the barrier is only an estimate, which may be too high or too low. The top is no stationary point: DFT relaxed it with its reacting coordinates held where PET-MAD's path was highest, and with springs on any other bond within the adsorbate that was about to part. Its distances from the slab were held too, as a first relaxation slid away from that point or was otherwise unsound. ", "in_rev-vdW-DF2": {"apart": {"CH3*": "C to 1 Pt", "SiH3*": "Si to 1 Pt"}, "at_the_top": {"bonds_to_the_slab_Å": "none, and the nearest contact is 2.71 Å", "own_bonds_Å": {"C1–H2": 1.1, "C1–H3": 1.1, "C1–H4": 1.11, "C1–Si5": 1.87, "Si5–H6": 1.49, "Si5–H7": 1.49, "Si5–H8": 1.49}, "bader_charge_e": 0.01, "bader_charges_e": {"C1": -0.72, "H2": 0.02, "H3": 0.02, "H4": 0.01, "Si5": 2.67, "H6": -0.66, "H7": -0.66, "H8": -0.66}, "work_function_eV": {"clean": 5.95, "with_it": 5.92}, "largest_move_of_a_slab_atom_Å": 0.01, "wavenumbers_cm-1": "76i 46i 21 23 48 74 201 510 514 697 861 864 913 931 932 1200 1378 1398 2158 2161 2162 2880 2974 3014", "structure_Å": "C1 0.00 0.00 3.16; H2 0.49 0.99 3.10; H3 -1.09 0.14 3.04; H4 0.37 -0.62 2.32; Si5 0.41 -0.89 4.76; H6 1.88 -1.08 4.87; H7 -0.07 -0.10 5.93; H8 -0.25 -2.22 4.78"}}, "notes": ["SiH3CH3* has no energy, as it relaxed to SiCH3* + 3 H*."], "doubts": ["Some of these results are doubtful; see the notes after them."], "notes_on_the_results": {"doubts": ["On PET-MAD the molecule broke as it landed in 39 of 40 tries, so it probably also has a faster way to split than this one."]}, "run_times": ["a search for a fragment's poses with the learned potential PET-MAD (84 atoms): 491 s on 16 vCPUs (AMD EPYC).", "a search for a step's saddles with the learned potential PET-MAD (84 atoms): 3,849 s on 16 vCPUs (AMD EPYC).", "rev-vdW-DF2 search for a saddle and its ends in our DFT code, with the learned potential PET-MAD choosing the steps (84 atoms): 2,526 s on 16 vCPUs (Intel Xeon).", "rev-vdW-DF2 relaxation of a slab in our DFT code (76 atoms): 85 s on 16 vCPUs (Intel Xeon).", "rev-vdW-DF2 single point on a slab in our DFT code, with a search for lower electronic states, 3 runs (76 to 84 atoms): 26 to 1,738 s each on 16 vCPUs (AMD EPYC, Intel Xeon).", "r²SCAN+rVV10 single point on a slab in our DFT code, with a search for lower electronic states, 2 runs (76 to 84 atoms): 201 to 529 s each on 16 vCPUs (AMD EPYC, Intel Xeon).", "optB88-vdW single point on a slab in our DFT code, with a search for lower electronic states, 2 runs (76 to 84 atoms): 106 to 305 s each on 16 vCPUs (AMD EPYC, Intel Xeon).", "RPBE single point on a slab in our DFT code, with a search for lower electronic states, 2 runs (76 to 84 atoms): 88 to 109 s each on 16 vCPUs (AMD EPYC, Intel Xeon).", "searches for saddles and their ends with a learned potential, and not DFT (84 atoms): 14 s on one shared H100.", "rev-vdW-DF2 relaxation of a held top in our DFT code, with the learned potential PET-MAD choosing the steps (84 atoms): 206 s on 16 vCPUs (Intel Xeon).", "rev-vdW-DF2 force constants of an adsorbate by finite differences in our DFT code, 2 runs (84 atoms): 779 to 874 s each on 16 vCPUs (AMD EPYC, Intel Xeon)."]}